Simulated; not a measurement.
{"formula": "Sc2Ir5ZnB2", "space_group": "P4/mbm", "property": "optical response and colour of a metal", "method": {"name": "r²SCAN", "program": "dft", "known_error": "In our tests on 21 metals, its reflectance near 633 nm missed the measured one by 4 percentage points in the median, but by 19 to 28 in copper, TiN and AuAl₂, and in an earlier test by 38 in VN."}, "notes": ["The spectrum is that of independent particles, without local fields or spin–orbit coupling. The free electrons' damping isn't calculated, but taken as 0.1 eV. The transitions between bands are smeared by 0.1 eV, and their lifetimes, which would smooth peaks and dips, are left out.", "A reflectance is a flat surface's at normal incidence, and the colour is that of its mirror reflection in daylight. They and ε are means over polarisations. The film is free-standing and has that mean ε, and the sunlight is AM1.5G. The sphere is far smaller than the wavelength, and a value for a range is a mean over photon energy.", "The lowest plasmon is taken as the first energy at which ε₁ rises through zero with an ε₂ under 2, or under 5 if that zero is sharp. The strongest peak of energy loss can lie far higher. Over 8 eV ε₁ often grazes zero, so the plasmon can be many eV wide, and another zero could have counted. Its energy hasn't been tested against measurement."], "structure": {"cell": {"a": 9.399, "c": 3.004}, "sites": [["Sc", "4g", 0.1772, 0.6772, 0], ["Ir", "2c", 0, 0.5, 0.5], ["Ir", "8j", 0.069, 0.2168, 0.5], ["Zn", "2a", 0, 0, 0], ["B", "4g", 0.3738, 0.8738, 0]], "relaxed_in": "r²SCAN", "starting_structure": "a calculated one from the Alexandria database"}, "values": {"unscreened_plasma_energy_of_free_electrons_eV": 3.07, "least_unscreened_plasma_energy_over_polarisations_eV": 2.51, "polarisation_of_plasmon_and_onset": "along c", "lowest_plasmon_eV": 22.58, "interband_onset_eV": null, "reflectance_percent": {"450 nm": 49, "550 nm": 50, "633 nm": 51, "650 nm": 51}, "permittivity_at_633_nm": {"ε1": 12, "ε2": 22}, "interband_ε2": {"0.5 eV": 28, "0.75 eV": 11, "1 eV": 16, "1.25 eV": 19, "1.5 eV": 21, "2 eV": 22, "3 eV": 16, "5 eV": 13}, "colour_CIELAB": {"L*": 76, "a*": 0, "b*": 1, "C*": 1}, "sunlight_absorbed_by_an_opaque_piece_percent": 50, "daylight_through_a_10_nm_film_percent": 21, "width_of_hyperbolic_range_eV": 0.0, "absorption_of_a_small_sphere_in_water_um2_per_um3": {"400 to 700 nm": 11, "700 to 1350 nm": 4.4}, "mean_interband_ε2_from_800_to_2500_nm": 17}, "ground_state": {"method": "r²SCAN", "program": "dft", "energy_above_hull_meV_per_atom": 0, "magnetic_order": "none"}, "notes_on_the_results": {"notes": ["The free electrons' plasma energy is 3.07 eV (2.5 across c and 4.0 along c). The plasmon is given for light polarised along c, where the crystal conducts best. That polarisation's ε₁ first rises through zero at 1.08 eV, but with an ε₂ of 16 that is too damped to count as a plasmon. The lowest zero that is sharp, or has little loss, is the plasmon at 22.58 eV.", "Up to 8 eV, the mean ε₂ of the transitions between bands has a local peak of 22 at 2.0 eV. For light polarised along c, the ε₂ of the transitions between bands is already over 1 at 0.3 eV, the lowest energy that is looked at, so no onset is given. A clear window, in which it stays under 1 just above the plasmon, is looked for only where the plasmon lies under 5 eV.", "At 633 nm, depending on the polarisation, it reflects 52% across c and 49% along c, a contrast of 2 points by the unrounded values.", "The absorption of a small sphere of it in water has no strong, clear peak between 0.5 and 5 eV, but rises to 41 μm² per μm³ by 5 eV. The sphere's plasmon needs ε₁ near −3.5 and a small ε₂.", "From 0.73 eV to 1.08 eV, ε₁ is negative for one polarisation and positive for another, and that is the widest of several such stretches. But to count as hyperbolic it has to be larger in size than ε₂ in both, and no such range is 0.05 eV wide. Within that stretch it comes nearest at 0.77 eV, where ε is 5.7 + 12i across c and −8.1 + 18i along c."]}, "run_times": {"this_property": ["r²SCAN single point with independent-particle optics (20 atoms, 224 k-points, 112-point k-mesh for the optics, 279 bands, k·p interpolation between the k-points): 3.1 min on 4 vCPUs (AMD EPYC)."]}}